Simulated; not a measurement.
{"formula": "Rh2VAl", "space_group": "P4/mmm", "property": "magnetic ground state among collinear orders", "method": {"name": "r²SCAN", "program": "dft", "known_error": "On metals of V to Ni other than oxides and halides in our tests, it told rightly whether a magnet has a net moment or is an antiferromagnet in 82 of 96, made strong magnets' net moments 14% too large on average, and gave moments to 13 of 22 that have no magnetic order. Its competing phases and elements may have used any of our builds. Put on one zero, their energies agreed within 0.13 meV per atom in nine of ten, but about one magnetic run in fifty ended in another state."}, "notes": ["The moments are spins alone, and a site's is that within a sphere whose radius is about 0.4 of its atom's shortest bond.", "Plain r²SCAN's moments in the antiferromagnetic metals that we tested were about right where the measured ones are large, but 1 to 2 μB too high where those are about 2 μB or less. Plain r²SCAN also gives moments, small or large, to many metals that have no magnetic order."], "caution": "Some of these results are doubtful; see the notes after them.", "structure": {"cell": {"a": 2.841, "c": 6.66}, "sites": [["Rh", "2g", 0, 0, 0.2602], ["V", "1c", 0.5, 0.5, 0], ["Al", "1d", 0.5, 0.5, 0.5]], "relaxed_in": "r²SCAN", "starting_structure": "a calculated one from the Alexandria database"}, "values": {"magnetic_order": "antiferromagnetic", "kind_of_order_is_decided_in_this_method": true, "net_moment_μB_per_formula_unit": 0.0, "site_moments_μB": {"V": [1.04, -1.04]}, "list_of_orders": [{"order": "the ground state's order (spins opposed in half of the V–V pairs at 2.84 Å, half at 4.02 Å and none at 6.66 Å)", "energy_meV_per_magnetic_atom": -16.8}, {"order": "spins opposed in half of the V–V pairs at 2.84 Å, half at 4.02 Å and half at 6.66 Å", "energy_meV_per_magnetic_atom": -16.3}, {"order": "spins opposed in half of the V–V pairs at 2.84 Å, half at 4.02 Å and all at 6.66 Å", "energy_meV_per_magnetic_atom": -12.0}, {"order": "spins opposed in none of the V–V pairs at 2.84 Å, none at 4.02 Å and all at 6.66 Å", "energy_meV_per_magnetic_atom": -7.4}, {"order": "parallel spins", "energy_meV_per_magnetic_atom": 0}, {"order": "spins opposed in all of the V–V pairs at 2.84 Å, none at 4.02 Å and all at 6.66 Å (0.7 μB on V)", "energy_meV_per_magnetic_atom": 33}]}, "ground_state": {"method": "r²SCAN", "program": "dft", "energy_above_hull_meV_per_atom": 23}, "notes_on_the_results": {"notes": ["By their coarse meshes of k-points, the list's energies can be several meV off.", "Spins are opposed in half of the V–V pairs at 2.84 Å and in half at 4.02 Å. The spins form (110) layers 2.0 Å apart, two up and two down.", "This is the lowest state found from ten collinear starts. The list's distances and energies, per V, are from rougher runs with fewer k-points, on the structure relaxed from parallel spins. With the two compared states relaxed and with the full k-points, this state lies 23 meV per V below parallel spins. The list leaves out further states, from +20 up.", "By our own fit to the orders' energies, the couplings compete. So a non-collinear order, which this search leaves out, is likely to be lower.", "In its magnetic order, a distortion shifts atoms by up to 0.04 Å, which is averaged out in the structure that is given."]}}